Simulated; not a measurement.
{"formula": "Ba3SiO5", "space_group": "I4/mcm", "property": "point defect", "of": {"defect": "interstitial H"}, "method": {"name": "DD-RSH-CAM supercell at one k-point, with the atoms held where r²SCAN left them after a search in PBEsol, and corrected for its size", "program": "VASP 6.6.1, with our DFT code for the band gap and the permittivities, and pydefect 0.10.1 for the correction", "known_error": "Hydrogen's levels were 0.13 eV from measured ones on average in eight semiconductors, though in wide gaps it came out deep where a shallow state is also seen."}, "notes": ["Charges from +1 to −1 were calculated, in a supercell of 72 atoms whose images lie 10.3 Å apart. There, at one mean-value k-point, away from Γ, VASP relaxed twelve defect structures with PBEsol, and then, with r²SCAN, the best at each charge that the defect held. A relaxation stops, often at its first step in the second functional, once it is predicted to gain under 4 meV more in the first or 8 meV in the second, and that gain is counted. One that runs out of steps may have up to 50 meV left. The size correction (after Kumagai and Oba) uses a static permittivity of 20 to 28 by axis.", "VASP then ran DD-RSH-CAM on four of the defect's structures and on the perfect cell, with the atoms held. Those are the states that were stable in r²SCAN or might become so, and the hybrid hasn't tested any other charge. The valence-band top is the perfect cell's highest level, moved by r²SCAN's step from its k-point to the true top, and the gap of 6.5 eV is DD-RSH-CAM's by our DFT code. DD-RSH-CAM's share of exact exchange falls from 100% at short range to 28% at long range, which is the inverse of the crystal's electronic permittivity, and is half way between at 0.3 Å.", "Only its likeliest places were calculated, so a lower one may have been missed. Only the nearest neighbours are listed, so longer bonds may be left out.", "In our tests on nine oxides of Zn, Cd or main-group metals, DD-RSH-CAM's gap was always wider than the measured one, by 0.7 eV on average. So this gap may be too wide, and levels may lie nearer one edge or both than is given.", "The remaining notes are on the crystal's structure and ground state.", "The gap in r²SCAN is typically 20 to 30% too narrow, by our tests."], "values": {"host_band_gap_eV": 6.52, "stable_charges": [1, -1], "transition_levels": [{"charges": "+1/-1", "above_valence_band_eV": 4.7, "below_conduction_band_eV": 1.82}]}, "structure": {"cell": {"a": 7.299, "c": 11.273}, "sites": [["Ba", "4a", 0, 0, 0.25], ["Ba", "8h", 0.1824, 0.6824, 0], ["Si", "4b", 0, 0.5, 0.25], ["O", "4c", 0, 0, 0], ["O", "16l", 0.1272, 0.6272, 0.3373]], "relaxed_in": "r²SCAN", "starting_structure": "a measured one from the Crystallography Open Database"}, "ground_state": {"method": "r²SCAN", "program": "our DFT code", "energy_above_hull_meV_per_atom": 0, "magnetic_order": "none"}, "notes_on_the_results": {"notes": ["As the Fermi level rises through the gap, the defect's charge goes from +1 to −1. (+1/−1) lies 4.70 eV above the valence-band top and 1.82 eV below the conduction-band bottom. It takes more than one electron at once (negative U), and there the charge 0 lies 1.05 eV higher.", "Counting from the valence-band top, the study from r²SCAN's energies, in HSE06's gap of 5.0 eV, has (+1/−1) at 3.47 eV. That puts (+1/−1) 1.55 eV below HSE06's conduction-band bottom.", "At a charge of +1, it has 1 O at 0.98 Å. At a charge of −1, it has 1 Si at 1.66 Å and 1 Ba at 2.26 Å."]}, "run_times": {"this_property": ["Our DFT code, r²SCAN DFPT permittivity and Born charges with their ground state (18 atoms, 32 k-points, 32-point k-mesh for the density and further k-points of its own for the field's response): 11 s on 16 vCPUs (AMD EPYC).", "Our DFT code, RPA@r²SCAN dielectric matrix at one q-point with its ground state (18 atoms, 4 k-points, 1,253 empty bands, 150 eV screening cutoff): 41 s on 16 vCPUs (AMD EPYC).", "Our DFT code, DD-RSH-CAM single point (18 atoms, 16 k-points): 22 s on 16 vCPUs (AMD EPYC).", "Our DFT code, DD-RSH-CAM's screened stand-in single point with band energies (18 atoms, 16 k-points, bands at 1 k-point): 37 s on 16 vCPUs (AMD EPYC).", "Our DFT code, r²SCAN single point (18 atoms, 32 k-points): 8 s on 4 vCPUs (AMD EPYC).", "Our DFT code, HSE06 single point with band energies (18 atoms, 16 k-points, bands at 1 k-point): 31 s on 16 vCPUs (AMD EPYC).", "Our DFT code, r²SCAN single point with band energies (18 atoms, 75 k-points, bands at 4 k-points): 6 s on 4 vCPUs (AMD EPYC).", "Our DFT code, r²SCAN DFPT Γ-point phonons, permittivity and Born charges with their ground state (18 atoms, 32 k-points, 32-point k-mesh for the density and further k-points of its own for the field's response): 26 s on 16 vCPUs (AMD EPYC).", "pydefect, finite-size charge corrections, 18 runs: 2 to 4 s each on 4 vCPUs, summing to 43 s.", "Its runs, timed or not, include those on the perfect crystal, and the semilocal search for the defect's structures."]}}